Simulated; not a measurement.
{"material": "amorphous SiO₂/largely crystalline HfO₂ with an oxide layer of 50% Dy and 50% Zr, at 3.6×10¹⁴ cations/cm²", "family": "thinner and thicker dipole layers between amorphous silica and largely crystalline hafnia", "design": {"dopant": "Dy", "codopant": "Zr", "share": 50, "cations": 4}, "added_cations_1e14_per_cm2": {"Dy": 1.81, "Zr": 1.81}, "method": "Learned potentials made this structure. NEP89 quenched the two films, and PET-MAD relaxed them, and then, with every mass set to 25 u, melted the middle of the stack at 5000 K, held it at 3200 K for 4.5 ps, cooled it to 1400 K in 9 ps and then to 100 K, and relaxed it. r²SCAN in our DFT code at 500 eV (PAW, Γ point, dipole correction) then relaxed it for up to 12 steps, towards 0.12 eV/Å. Atoms tagged 0 stayed where the potentials put them, and those tagged 2 moved as one body. The undoped stacks' and crystalline oxides' values were calculated beforehand in our DFT code, with the same PAW files. A threshold shift is the vacuum step of a blank, which is the same stack with a layer of HfO₂, less this stack's. The learned potential is poor for open 4f shells, so it melted Y in place of Dy, and only the DFT relaxation tells the two apart. There Dy is trivalent, with its 4f electrons held in the core, so their levels are left out of the gap. The blank's layer has as many cations as this one. What HSE06 adds to the blank is taken from a blank with eight. No cell was tested for whether bonds still join the silica to the hafnia.", "check_against_measurements": "At this dose the method failed its check. With La, Al and Y, mean shifts from the blank were 0.165 V off, where predicting no shift gives 0.166, though the three came out in the measured order. From the stack with no layer, which wasn't the check's zero, they were 0.05 V off. The measured values were interpolated or scaled from other doses, and the other elements and quantities are unchecked at this one. Measured with Dy alone, in other stacks: about −0.25 V from a 1 nm cap, of which an unknown share reached the interface (Van Elshocht et al., Journal of Vacuum Science and Technology B 27, 209, 2009). No measured shift was compared for Zr.", "limits": "There is no silicon channel, gate metal or fixed charge, and the layer was put at the interface by hand. The potentials have no explicit long-range electrostatics. PET-MAD's energies favour large dipoles more than r²SCAN's do, so it probably exaggerates differences between layers. The slab's free faces can set its gap. The melt's height is fixed by an assumed volume for each oxide, which the added thickness mostly repeats.", "note": "This is one small glass. Its step scatters from glass to glass by 0.6 to 1.2 V, depending on the layer, so only the mean of many is a prediction. A state's shares are as our DFT code divides it among the atoms, and another division would give other shares.", "caution": "Some of these results are doubtful; see the notes after them.", "zero_of_the_shifts": "The blank only adds HfO₂ to HfO₂, which should shift nothing, yet its vacuum step lies 0.21 ± 0.05 V from that of the stack with no layer, for an unknown cause. So the zero of these shifts is unsure by about that much, and those from the blank were mostly more negative than the measured ones. This layer's mean shift is negative from the blank and positive from the stack with no layer, so the calculation doesn't show which way it moves a threshold.", "threshold_shift_of_all_cells_V": {"mean": -0.064, "standard_error": 0.065, "cells": 128, "mean_from_the_stack_with_no_layer": 0.15}, "r2SCAN": {"vacuum_step_hafnia_less_silica_eV": -1.135, "slab_gap_eV": 4.249, "highest_filled_state_shares": {"O": 0.95, "Si": 0.0, "Hf": 0.04, "Zr": 0.0, "Dy": 0.0}, "lowest_empty_state_shares": {"O": 0.38, "Si": 0.0, "Hf": 0.47, "Zr": 0.14, "Dy": 0.01}, "threshold_shift_V": -0.094, "largest_force_left_eV_per_angstrom": 0.111, "dopants": {"Dy": {"effective_coordination_number": 5.06, "oxygen_bond_angstrom": 2.267, "share_of_its_oxygens_on_Si": 0.3, "share_of_its_oxygens_on_Hf": 0.9}, "Zr": {"effective_coordination_number": 3.97, "oxygen_bond_angstrom": 2.038, "share_of_its_oxygens_on_Si": 0.25, "share_of_its_oxygens_on_Hf": 0.88}}, "Si_O_Si_bridges": 39, "oxygens_on_one_Si": 18, "O_O_bonds": 0}, "structure_from_the_learned_potentials": {"cell_angstrom": [10.5, 10.5, 28.0], "elements": "O Si Si O O O Si O O O O Si O Si Si O Si Si O O O Si Si O O O O O O O O O Si O O O Si Si O O O Si O O O O Si O Si O Si O O O O Si O O Si Si O O Si Si O O Si O Si O O O Hf O O Hf O O Hf O O O Hf Hf Hf O O Hf O O Hf O O Hf O O O Hf O O O O O O Hf Hf O O O O O O O O O O O Hf Hf O O O O O O Hf Hf O O Hf O O Hf Hf Hf O O O O Hf O Hf Hf Hf O O Zr Dy Zr O O O O O Dy", "tags": "11011110011110101111101110110111100101000000001100000110011111001001000012212211222112212211122211111112211121121222122111212212221122222111122111111111111", "positions_angstrom": [[1.747, 2.591, 9.506], [2.033, 8.219, 9.368], [0.545, 3.571, 8.896], [3.014, 3.11, 11.772], [10.392, 4.469, 10.124], [2.264, 5.795, 16.686], [7.224, 3.822, 11.697], [4.433, 6.752, 5.31], [5.133, 9.379, 5.806], [9.772, 1.112, 10.452], [4.856, 5.525, 9.535], [9.458, 5.585, 10.885], [4.012, 9.191, 18.423], [8.955, 9.348, 6.946], [1.857, 5.729, 15.146], [5.259, 4.156, 5.366], [10.218, 8.4, 11.492], [9.418, 1.694, 11.947], [0.28, 8.908, 12.961], [4.514, 1.912, 9.74], [1.097, 1.097, 14.55], [8.358, 6.497, 8.2], [3.664, 9.84, 11.08], [8.364, 4.982, 11.917], [6.072, 3.665, 12.833], [4.256, 7.725, 7.747], [8.804, 6.495, 9.72], [9.018, 9.169, 10.686], [6.817, 6.023, 8.123], [0.638, 6.795, 14.748], [9.096, 0.586, 13.037], [8.258, 8.567, 14.887], [5.645, 0.659, 9.523], [9.848, 2.943, 7.922], [9.446, 10.3, 8.16], [3.37, 8.848, 12.316], [4.066, 5.213, 5.744], [3.022, 2.139, 10.468], [5.896, 3.523, 7.776], [5.955, 1.586, 5.85], [10.474, 4.151, 5.633], [6.244, 3.152, 6.23], [1.408, 8.662, 7.983], [2.59, 8.597, 5.742], [10.284, 9.016, 6.021], [8.441, 7.936, 7.52], [2.49, 0.528, 15.176], [0.154, 2.63, 12.408], [6.064, 0.06, 6.464], [7.864, 3.404, 6.043], [1.165, 8.214, 6.45], [2.559, 4.74, 5.296], [1.379, 4.453, 7.799], [7.298, 0.596, 9.637], [2.726, 0.678, 11.199], [1.242, 4.994, 6.248], [0.971, 6.608, 6.279], [2.499, 6.659, 9.334], [0.52, 2.625, 18.002], [8.845, 0.021, 9.697], [5.219, 10.22, 10.799], [6.825, 4.059, 10.128], [9.262, 3.897, 6.708], [3.867, 6.323, 8.536], [3.297, 9.137, 9.683], [5.434, 0.229, 7.964], [4.122, 8.143, 6.149], [1.011, 8.496, 10.549], [6.134, 4.733, 8.837], [9.126, 5.378, 7.35], [7.634, 10.082, 6.307], [3.843, 5.244, 7.343], [5.556, 0.28, 18.537], [5.607, 7.717, 20.887], [5.606, 10.44, 20.694], [2.082, 5.104, 18.552], [9.106, 7.717, 20.886], [7.358, 5.231, 22.649], [6.594, 9.57, 15.666], [5.813, 2.559, 17.976], [9.109, 10.44, 20.694], [0.356, 2.79, 22.699], [9.107, 3.938, 22.276], [9.19, 5.575, 18.411], [7.864, 2.172, 17.242], [3.856, 5.231, 22.649], [9.105, 2.466, 20.886], [1.855, 2.706, 13.347], [3.856, 8.039, 22.701], [7.356, 2.789, 22.704], [2.177, 10.221, 18.557], [3.883, 3.984, 18.604], [7.488, 0.937, 18.98], [9.108, 9.187, 22.277], [0.357, 8.039, 22.7], [0.358, 10.482, 22.651], [6.211, 0.242, 14.136], [8.978, 6.674, 15.475], [3.804, 6.522, 19.082], [5.346, 7.842, 15.997], [9.509, 5.098, 16.512], [7.109, 6.376, 19.066], [0.756, 1.351, 19.006], [0.356, 5.232, 22.649], [2.107, 3.937, 22.275], [3.89, 2.534, 17.18], [5.514, 5.629, 17.209], [7.862, 3.907, 18.396], [7.356, 10.48, 22.651], [3.773, 1.238, 19.013], [7.254, 2.607, 15.43], [9.108, 5.191, 20.691], [7.161, 5.92, 14.867], [2.108, 10.44, 20.694], [5.607, 5.191, 20.693], [5.607, 2.466, 20.888], [8.24, 0.11, 16.506], [5.607, 3.938, 22.276], [7.356, 6.602, 21.175], [0.551, 9.388, 17.952], [2.614, 0.768, 16.772], [0.22, 4.0, 18.818], [2.107, 2.465, 20.886], [9.852, 2.183, 17.002], [3.857, 2.79, 22.702], [3.856, 1.351, 21.177], [2.092, 8.123, 13.614], [7.357, 8.039, 22.703], [2.106, 5.191, 20.692], [2.107, 9.187, 22.276], [1.657, 4.279, 14.47], [0.454, 6.438, 19.072], [0.356, 6.601, 21.174], [5.608, 9.187, 22.277], [0.355, 1.351, 21.176], [2.106, 7.717, 20.884], [3.857, 10.481, 22.652], [6.633, 9.078, 18.024], [3.512, 1.535, 14.379], [5.267, 7.557, 18.078], [1.921, 3.178, 17.339], [7.356, 1.351, 21.177], [3.856, 6.602, 21.175], [5.926, 4.471, 18.785], [2.457, 9.423, 14.972], [8.005, 2.435, 11.76], [5.75, 2.189, 14.302], [9.72, 10.281, 14.755], [5.308, 5.761, 15.277], [5.34, 0.597, 16.558], [10.122, 6.777, 11.784], [8.89, 7.419, 17.32], [3.149, 6.46, 14.328], [4.653, 3.672, 15.544], [8.942, 9.457, 18.428]]}, "structure_after_r2SCAN": {"cell_angstrom": [10.5, 10.5, 28.0], "elements": "O Si Si O O O Si O O O O Si O Si Si O Si Si O O O Si Si O O O O O O O O O Si O O O Si Si O O O Si O O O O Si O Si O Si O O O O Si O O Si Si O O Si Si O O Si O Si O O O Hf O O Hf O O Hf O O O Hf Hf Hf O O Hf O O Hf O O Hf O O O Hf O O O O O O Hf Hf O O O O O O O O O O O Hf Hf O O O O O O Hf Hf O O Hf O O Hf Hf Hf O O O O Hf O Hf Hf Hf O O Zr Dy Zr O O O O O Dy", "tags": "11011110011110101111101110110111100101000000001100000110011111001001000012212211222112212211122211111112211121121222122111212212221122222111122111111111111", "positions_angstrom": [[1.755, 2.58, 9.448], [2.103, 8.306, 9.353], [0.545, 3.571, 8.896], [3.103, 3.293, 11.585], [10.444, 4.538, 10.092], [2.519, 6.028, 16.45], [7.31, 3.931, 11.655], [4.433, 6.752, 5.31], [5.133, 9.379, 5.806], [9.796, 1.244, 10.411], [4.854, 5.51, 9.531], [9.54, 5.676, 10.853], [4.258, 9.422, 18.11], [8.955, 9.348, 6.946], [2.08, 5.879, 14.93], [5.259, 4.156, 5.366], [10.297, 8.511, 11.474], [9.514, 1.826, 11.931], [0.409, 9.026, 12.912], [4.577, 1.995, 9.661], [1.32, 1.271, 14.374], [8.358, 6.497, 8.2], [3.751, 9.959, 10.982], [8.451, 5.074, 11.874], [6.111, 3.892, 12.734], [4.256, 7.725, 7.747], [8.854, 6.565, 9.698], [9.088, 9.285, 10.689], [6.817, 6.023, 8.123], [0.847, 6.924, 14.547], [9.314, 0.718, 13.038], [8.48, 8.751, 14.649], [5.713, 0.755, 9.474], [9.848, 2.943, 7.922], [9.446, 10.3, 8.16], [3.526, 8.914, 12.168], [4.066, 5.213, 5.744], [3.085, 2.232, 10.37], [5.896, 3.523, 7.776], [5.955, 1.586, 5.85], [10.474, 4.151, 5.633], [6.244, 3.152, 6.23], [1.408, 8.662, 7.983], [2.59, 8.597, 5.742], [10.284, 9.016, 6.021], [8.441, 7.936, 7.52], [2.731, 0.707, 14.95], [0.256, 2.799, 12.292], [6.064, 0.06, 6.464], [7.864, 3.404, 6.043], [1.165, 8.214, 6.45], [2.559, 4.74, 5.296], [1.379, 4.453, 7.799], [7.357, 0.724, 9.578], [2.83, 0.801, 11.179], [1.242, 4.994, 6.248], [0.971, 6.608, 6.279], [2.557, 6.74, 9.388], [0.769, 2.859, 17.724], [8.887, 0.118, 9.684], [5.309, 10.314, 10.738], [6.923, 4.086, 10.078], [9.262, 3.897, 6.708], [3.867, 6.323, 8.536], [3.325, 9.31, 9.574], [5.434, 0.229, 7.964], [4.122, 8.143, 6.149], [1.1, 8.601, 10.546], [6.134, 4.733, 8.837], [9.126, 5.378, 7.35], [7.634, 10.082, 6.307], [3.843, 5.244, 7.343], [5.811, 0.49, 18.24], [5.893, 7.964, 20.596], [5.892, 10.688, 20.403], [2.343, 5.314, 18.294], [9.393, 7.964, 20.595], [7.645, 5.478, 22.357], [6.84, 9.749, 15.363], [6.074, 2.797, 17.706], [9.395, 10.687, 20.403], [0.642, 3.037, 22.407], [9.393, 4.185, 21.984], [9.438, 5.815, 18.143], [8.113, 2.412, 16.975], [4.142, 5.478, 22.358], [9.391, 2.713, 20.595], [1.991, 2.864, 13.174], [4.142, 8.286, 22.41], [7.642, 3.036, 22.413], [2.422, 10.442, 18.266], [4.142, 4.21, 18.357], [7.748, 1.15, 18.692], [9.394, 9.434, 21.986], [0.643, 8.286, 22.409], [0.644, 10.729, 22.36], [6.399, 0.387, 13.844], [9.198, 6.854, 15.203], [4.098, 6.744, 18.796], [5.571, 8.052, 15.68], [9.685, 5.285, 16.25], [7.391, 6.613, 18.774], [1.032, 1.594, 18.732], [0.642, 5.479, 22.358], [2.394, 4.184, 21.984], [4.144, 2.764, 16.936], [5.772, 5.842, 16.903], [8.114, 4.133, 18.144], [7.643, 10.727, 22.36], [4.039, 1.45, 18.739], [7.489, 2.803, 15.165], [9.395, 5.438, 20.4], [7.381, 6.123, 14.571], [2.394, 10.687, 20.403], [5.894, 5.438, 20.402], [5.894, 2.713, 20.597], [8.462, 0.316, 16.261], [5.894, 4.185, 21.984], [7.642, 6.849, 20.884], [0.771, 9.717, 17.544], [2.889, 0.994, 16.529], [0.467, 4.233, 18.54], [2.394, 2.712, 20.595], [10.106, 2.396, 16.731], [4.143, 3.037, 22.41], [4.143, 1.598, 20.886], [2.253, 8.261, 13.476], [7.644, 8.286, 22.412], [2.392, 5.438, 20.401], [2.393, 9.434, 21.985], [1.841, 4.428, 14.298], [0.729, 6.679, 18.786], [0.642, 6.848, 20.883], [5.894, 9.434, 21.986], [0.642, 1.598, 20.885], [2.392, 7.964, 20.593], [4.143, 10.728, 22.361], [6.873, 9.288, 17.716], [3.725, 1.692, 14.113], [5.506, 7.778, 17.741], [2.176, 3.404, 17.077], [7.642, 1.598, 20.886], [4.142, 6.849, 20.884], [6.18, 4.711, 18.499], [2.645, 9.597, 14.796], [8.058, 2.528, 11.834], [5.945, 2.309, 14.122], [10.041, 10.402, 14.732], [5.534, 5.915, 14.96], [5.593, 0.867, 16.263], [10.19, 6.883, 11.745], [9.167, 7.646, 17.042], [3.35, 6.599, 14.089], [4.866, 3.867, 15.316], [9.167, 9.68, 18.169]]}, "notes_on_the_results": {"known_limit": "Where our DFT code holds a lanthanide's 4f shell in the core, it uses pslibrary's PAW files with an added f projector. That projector was set by agreement with VASP, so a repeat in VASP isn't wholly independent. "}, "run_times": ["melt and quench of 2 cells with the learned potential PET-MAD, 64 runs (155 atoms): 1,913 to 5,503 s each on 4 vCPUs (AMD EPYC, Intel Xeon).", "r²SCAN relaxation in our DFT code, 128 runs (155 atoms): 96 to 713 s each on 16 vCPUs (AMD EPYC, Intel Xeon).", "HSE06 single point in our DFT code, 4 runs (155 atoms): 552 to 812 s each on 16 vCPUs (AMD EPYC)."]}